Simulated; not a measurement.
{"formula": "SrZn2O3", "space_group": "Immm", "property": "point defect", "of": {"defect": "Cl on O's site", "site": ["O", "2c", 0.5, 0.5, 0]}, "method": {"name": "r²SCAN supercell at one k-point, searched from several starting structures in PBEsol, relaxed in VASP, given its energies by single points in our DFT code, corrected for its size, and set against HSE06's band edges", "program": "VASP 6.6.1 for the supercells' structures, with our DFT code for their energies, our DFT code for the band edges and the permittivity, and pydefect 0.10.1 for the correction", "known_error": "Twenty donors' levels were 0.15 eV from measured ones on average, but the seven deeper than 0.1 eV were 0.4 off and the worst 1.4; formation energies were 0.5 eV off for Schottky and Frenkel pairs, nearly all in halides, and a like calculation of neutral oxygen vacancies was 0.8 eV off. All those tests but the oxygen vacancies' had VASP's energies for the supercells, and not our DFT code's. The cells weren't relaxed again in our DFT code, which would usually change the energies only slightly."}, "notes": ["The remaining notes are on the crystal's structure and ground state.", "The gap of an oxide of Zn, Cd, In or tetravalent Sn in r²SCAN is often half the real one."], "caution": "Some of these results are doubtful; see the notes after them.", "values": {"host_band_gap_eV": 2.98, "stable_charges": [1, 0], "further_charges_may_be_stable": true, "transition_levels": [{"charges": "+1/0", "above_valence_band_eV": 2.97, "below_conduction_band_eV": 0.01, "kind": "shallow donor"}], "formation_energy_with_fermi_level_at_valence_band_top_eV": {"+1": -0.28, "0": 2.69}, "formation_energy_with_fermi_level_in_mid_gap_eV": 1.21, "growth_for_these_energies": {"favours_the_defect": "most", "chemical_potentials_from_elements_at_0_K_eV": {"Cl": -2.98, "O": -3.25}, "in_equilibrium_with": ["the phases into which the crystal would decompose, in its place", "solid ZnO from the Materials Project", "solid SrZnO₂ from the Materials Project", "solid Sr₄Zn₅₁ from the Materials Project", "solid Sr₄OCl₆ from the Materials Project"]}}, "structure": {"cell": {"a": 3.322, "b": 4.261, "c": 10.433}, "sites": [["Sr", "2a", 0, 0, 0], ["Zn", "4i", 0, 0, 0.3119], ["O", "2c", 0.5, 0.5, 0], ["O", "4j", 0.5, 0, 0.1986]], "relaxed_in": "r²SCAN", "starting_structure": "a calculated one from the Open Quantum Materials Database"}, "ground_state": {"method": "r²SCAN", "program": "our DFT code", "energy_above_hull_meV_per_atom": 33, "magnetic_order": "none"}, "notes_on_the_results": {"notes": ["Charges from +1 to −1 were calculated, in a supercell of 54 atoms whose images lie 9.6 Å apart. There, at one mean-value k-point, away from Γ, VASP relaxed ten defect structures with PBEsol, and then, with r²SCAN, the best at each charge that the defect held. A relaxation stops, often at its first step in the second functional, once it is predicted to gain under 4 meV more in the first or 8 meV in the second, and that gain is counted. One that runs out of steps may have up to 50 meV left. The size correction (after Kumagai and Oba) uses a static permittivity of 13 to 31 by axis. Of two sites it is on the one that is lowest at a charge of +1, by 0.66 eV in PBEsol. Its other charges were started only there, and on another site its levels may differ.", "Aligned by the mean electrostatic potential, HSE06's valence-band top lies 0.88 eV below r²SCAN's, and its conduction-band bottom 0.24 eV above r²SCAN's, whose gap is 1.87 eV with the supercell's settings. Unless it is said below, a deep level stays put while those edges move, so its depth changes by that edge's shift.", "The formation energies and levels are from single points in our DFT code with r²SCAN, at the same k-point, on the structures that VASP relaxed: the perfect cell's and the defect's at a charge of +1. The elements' energies are our DFT code's too, as the chemical potentials are. The structures, the spins, the orbitals that decide which states count and the band masses are VASP's. So are r²SCAN's own gap and band edges above.", "The level (+1/0) is shallow: no deeper state of its electron was found by a search that began in PBEsol, and a hydrogen-like model with a calculated band mass of 0.31 free-electron masses binds it by roughly 0.01 eV.", "At a charge of +1, it has 2 Zn at 2.26 Å and 4 Sr at 2.91 Å, where O had 2 Zn at 1.96 Å and 4 Sr at 2.70 Å.", "These energies put the crystal 33 meV per atom above its competing phases of other formulas, so it is taken as level with them, which narrows the chemical potentials' range or fixes them.", "At a charge of −1 the extra electrons spread widely from each of the search's usual starting structures that settled in PBEsol, whose conduction band lies too low. So three distorted starting structures were relaxed again at a k-point where that band lies 0.81 eV higher. None gave a settled structure with those electrons localised in the gap. A DX centre isn't ruled out.", "Cl₂ and O₂ are taken as no richer than at 1000 K and 1 bar, and all else is at 0 K. With the Fermi level less than 0.28 eV above the valence-band top its energy is below zero, so it would form until it had pushed the Fermi level back. The supercell's shape and volume were held, and the strain around this Cl reaches its images, so the formation energies may be too high or too low.", "Only the nearest neighbours are listed, so longer bonds may be left out. HSE06 often makes so wide a gap too narrow, by a few tenths of an eV or, in the widest, by over 2 eV, so levels may lie further from one edge or both than is given, and one just inside the true gap may be missed. The edges' error also passes into the formation energies of charged states, and of those with a shallow or localised carrier."]}, "run_times": {"this_property": ["Our DFT code, r²SCAN single point, 3 runs: from 5 s (6 atoms, 144 k-points) to 26 s (54 atoms, 1 k-point) on 4 vCPUs, summing to 55 s.", "Our DFT code, HSE06 single point with band energies (6 atoms, 144 k-points, bands at 1 k-point): 15 s on 16 vCPUs (AMD EPYC).", "Our DFT code, r²SCAN single point with band energies (6 atoms, 243 k-points, bands at 4 k-points): 7 s on 4 vCPUs (AMD EPYC).", "Our DFT code, r²SCAN DFPT Γ-point phonons, permittivity and Born charges with their ground state (6 atoms, 200 k-points, further k-points of its own for the field's response): 13 s on 16 vCPUs (AMD EPYC).", "pydefect, finite-size charge corrections, 9 runs: 2 to 3 s each on 4 vCPUs, summing to 25 s.", "Its runs, timed or not, include those on the perfect crystal, and any on an element, but not those behind its hull of competing phases."]}}